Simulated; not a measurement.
{"formula": "BaSr2(PO4)2", "space_group": "R-3m", "property": "refractive index and optical absorption", "method": {"name": "r²SCAN by independent particles, moved to HSE06's gap, without excitons, local fields, phonons or spin–orbit coupling", "program": "dft", "known_error": "In our tests on 54 crystals with direct gaps over 1.2 eV, it missed the refractive index measured below the gap by 3% on average, while Abbe numbers were about a quarter too high, and absorption near the edge was often only half the measured."}, "notes": ["The onsets share the error of HSE06's gap. In our tests on 19 crystals other than halides to which it gave over 6 eV, HSE06 missed the measured gap, mostly an edge of absorption, by 0.65 eV on average, and was usually too narrow.", "Coordinates of k are in the reciprocal axes of the conventional cell.", "The remaining notes are on the crystal's structure and ground state.", "The gap in r²SCAN is typically 20 to 30% too narrow, by our tests."], "values": {"refractive_index_at_long_wavelengths": 1.72, "electronic_permittivity": 2.96, "refractive_index_at_589_nm": 1.73, "refractive_index_at_589_nm_by_polarisation": {"across c": 1.73, "along c": 1.74}, "birefringence_at_long_wavelengths": 0.001, "birefringence_at_589_nm": 0.001, "abbe_number": 73, "onset_of_direct_absorption_at_1_per_μm_eV": 7.84, "onset_above_band_gap_eV": 0.47, "onset_of_direct_absorption_at_10_per_μm_eV": 8.01, "direct_absorption_at_589_nm_per_μm": 0, "efficiency_of_an_ideal_solar_cell_0.5_μm_thick_by_direct_absorption_percent": 0.0}, "structure": {"cell": {"a": 5.448, "c": 20.258}, "sites": [["Ba", "3a", 0, 0, 0], ["Sr", "6c", 0, 0, 0.208], ["P", "6c", 0, 0, 0.4101], ["O", "6c", 0, 0, 0.3341], ["O", "18h", 0.1541, 0.8459, 0.5636]], "relaxed_in": "r²SCAN", "starting_structure": "a calculated one from the Materials Project"}, "ground_state": {"method": "r²SCAN", "program": "dft", "energy_above_hull_meV_per_atom": 13, "magnetic_order": "none"}, "notes_on_the_results": {"notes": ["Every transition is moved up by 1.12 eV, which makes the least direct gap 7.53 eV, as in HSE06. The band gap in HSE06 is 7.37 eV, and without phonons nothing is absorbed between the two.", "The transition across r²SCAN's least direct gap, at a point near k = (0.06, 0, 1.49), is weak: its Kane energy 2|p|²/m is 0.02 eV, as a mean over polarisations. Several states lie at each end, and the Kane energy is summed over those at one end. The first transition at that point whose mean Kane energy is 1 eV or more lies 0.45 eV higher.", "Direct absorption that is under 1 per μm, but can still matter in a thick piece, begins at the least direct gap of 7.53 eV.", "The polarisations' onsets lie close together: their spread, from where one reaches 1 per μm to where all do, is 0.08 eV.", "Up to 15 eV, the mean ε₂, smoothed, has peaks of 2.4 at 8.8 eV, 3.7 at 10.4 eV, 3.4 at 12.0 eV and 3.2 at 13.3 eV."]}, "run_times": {"this_property": ["HSE06 single point with band energies (13 atoms, 36 k-points, bands at 4 k-points): 22 s on 16 vCPUs (Intel Xeon).", "r²SCAN single point with independent-particle optics, 2 runs (13 atoms, 108 k-points): 11 s (1 k-point for the optics, 42 empty bands) and 5.4 min (56 empty bands) on 4 vCPUs (AMD EPYC).", "Together these used 28 vCPU-minutes."]}}